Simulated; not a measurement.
{"conductor": "W (bcc)", "grain_boundary": "asymmetric 52.2° boundary (3 -4 0)/(2 -11 10) (Σ75)", "guest": "O", "series": ["2.66 guests per nm² at the asymmetric 52.2° boundary (3 -4 0)/(2 -11 10) (Σ75) of W (bcc)"], "method_of_the_energies": "Plane-wave PAW DFT in our DFT code, at 0 K, without vibrations or spin–orbit coupling. The periodic cell has 298 atoms, and two boundaries about 16 Å apart, which an inversion makes alike. r²SCAN relaxed its atoms (to 0.015 eV/Å, on a coarser mesh, and without the program's test for saddles) and its third vector. The energies are single points on a mesh of 14 k-points in the whole zone, in a single layer along the normal, with a Gaussian smearing of 0.15 eV extrapolated to none, and with the search for lower electronic states on. Those in PBEsol and RPBE are on r²SCAN's structures, scaled evenly to each method's own bulk volume. The plane waves fade out smoothly around 540 eV in r²SCAN, 510 eV in PBEsol and 510 eV in RPBE. The segregation energy is the mean cost of moving a guest to the boundary from the perfect crystal, so a negative one favours the boundary. In the perfect crystal the guest has the lowest of 4 forms that r²SCAN relaxed, in holes that a learned potential proposed or in an atom's place. That cell is fixed, and has 144 sites and 64 k-points. Any of the host's atoms that are gained or lost count at the bulk's energy. The clean boundary has the same cutoffs and k-points.", "method_of_the_resistance": "Landauer transmission at zero bias between two semi-infinite perfect crystals, from plane-wave PAW DFT in our DFT code, in r²SCAN, PBEsol and LAK (the meta-GGA of Lebeda, Aschebrock and Kümmel), all on one structure. The junction's potential comes from a slab of 432 atoms, with about 15 Å or more of each crystal, k-points that span 38 Å or more, a Gaussian smearing of 0.1 eV and no search for lower electronic states. Each crystal's potential comes from a bulk run of its own. The plane waves fade out smoothly around 540 eV in r²SCAN, 510 eV in PBEsol and 570 eV in LAK. The conductance per area, G, is averaged over the electrons' energies at 300 K, with the atoms at rest, and is summed over 32 inequivalent k-points in r²SCAN, on a fixed mesh of 10×6. With G₁ and G₂ the perfect crystals' ballistic conductances, the specific resistance is 1/G − (1/G₁ + 1/G₂)/2, a formula that takes the arriving electrons' directions to be randomised. 1 fΩ m² is 10⁻¹⁵ Ω m². The junction is one boundary of the periodic cell, cut midway to the next on each side, and not relaxed again. The program's second, refined self-consistent run was left out.", "structure_found_by": "The clean boundary is the lowest that r²SCAN relaxed after a search on learned potentials. Each of its repeats was given 4 guests. 2 independent searches, and one more from their best, made 1,879 trials on the learned PET-MAD-XS, many with annealing, that varied the guests' places and the host's atoms. The learned PET-MAD ranked the best, and another learned potential annealed the lowest again. r²SCAN relaxed 12 candidates, and this is the lowest that ended soundly, as the relaxation's mesh ranked them. No larger repeat was tried, and the search kept the boundary to a layer about 10 Å thick. The host could rebuild, so the added resistance includes any change of the host's own form, and the segregation energy any gain that the clean boundary's search had missed.", "tests": "For three lone O and C atoms at such boundaries in Ru and Cu, finer meshes at the boundary changed the segregation energy by at most 0.025 eV (2.5%). A finer sum over k-points, with 15 Å of each crystal in place of 11, changed the added resistance by at most 3% of itself. Thicker grains weren't tested with a guest. Without one, grains about 1.7 times as thick changed the resistance by 7% in MoSi2, by 4% in Cu and by under 2% in seven other conductors. On 15 ordered grain boundaries in 11 conductors, 25 Å of each crystal in the slab changed the resistance by at most 0.5%. As a second code, SIESTA with TBtrans repeated 21 of our smaller general boundaries and faults in PBEsol, on the same structures and by the same formula. Of those, 9 had guests, and all were drawn at random. Our DFT code's whole resistance differed from SIESTA's by a median 0.9%, and by at most 19%.", "lab_check": "We found no usable measurement of what a known amount of an impurity adds to a boundary's resistance. On elemental metals' clean boundaries this method missed its lab check, as in earlier studies, since real polycrystals resisted up to several times as much. These energies haven't been compared with measurements.", "geometry": {"chosen": "At random, from the boundaries with unlike planes on the two sides that fit a small periodic cell, are turned by over 15° and lie over 10° from a symmetric one, leaving out those near Σ3 to Σ11. It stands for a general boundary, but isn't a draw from a real film's.", "lower grain": {"plane": "(3 -4 0)", "along_x": "[0 0 -1]"}, "upper grain": {"plane": "(2 -11 10)", "along_x": "[-1 -2 -2]"}, "disorientation_deg": 52.2, "that_smallest_equivalent_rotation's_axis_from_the_boundary's_normal_deg": 90, "sigma": 75, "largest_strain_of_either_grain_in_the_plane_percent": 0.0, "r²SCAN_lattice_constants_A": [3.169, 3.169, 3.169]}, "doubts": ["Some of these results are doubtful; see the notes after them."], "guests_per_nm2": 2.66, "segregation_energy_eV": {"r²SCAN": -3.51, "PBEsol": -3.3, "RPBE": -3.23}, "resistance": {"r²SCAN": {"specific_resistance_fOhm_m2": 1.73, "conductance_per_fOhm_m2": 0.3385, "perfect_crystal's_ballistic_conductance_per_fOhm_m2": {"lower grain": 0.812, "upper grain": 0.82}, "percent_of_channels_reflected": {"lower grain": 58.3, "upper grain": 58.7}, "percent_that_must_reflect_for_want_of_a_channel_at_the_same_wavevector_of_this_cell": {"lower grain": 9.0, "upper grain": 9.0}, "change_in_the_resistance_on_every_other_k_point_percent": 2.0}, "PBEsol": {"specific_resistance_fOhm_m2": 1.58, "conductance_per_fOhm_m2": 0.3704, "perfect_crystal's_ballistic_conductance_per_fOhm_m2": {"lower grain": 0.887, "upper grain": 0.899}, "percent_of_channels_reflected": {"lower grain": 58.2, "upper grain": 58.8}, "percent_that_must_reflect_for_want_of_a_channel_at_the_same_wavevector_of_this_cell": {"lower grain": 8.0, "upper grain": 9.0}, "change_in_the_resistance_on_every_other_k_point_percent": 3.5}, "LAK": {"specific_resistance_fOhm_m2": 2.09, "conductance_per_fOhm_m2": 0.2854, "perfect_crystal's_ballistic_conductance_per_fOhm_m2": {"lower grain": 0.711, "upper grain": 0.707}, "percent_of_channels_reflected": {"lower grain": 59.8, "upper grain": 59.6}, "percent_that_must_reflect_for_want_of_a_channel_at_the_same_wavevector_of_this_cell": {"lower grain": 9.0, "upper grain": 9.0}, "change_in_the_resistance_on_every_other_k_point_percent": -0.6}, "PBEsol+SOC": {"no_result": "It ran out of memory."}}, "its_range_across_methods_as_percent_of_their_mean": 28.5, "resistivity_that_one_such_boundary_across_a_line_every_10_nm_would_add_uOhm_cm": {"r²SCAN": 17.3, "PBEsol": 15.8, "LAK": 20.9}, "the_clean_boundary": {"r²SCAN_energy_J_m2": 2.64, "specific_resistance_fOhm_m2": {"r²SCAN": 1.63, "PBEsol": 1.48, "LAK": 2.01}}, "added_resistance": {"fOhm_m2": {"r²SCAN": 0.1, "PBEsol": 0.1, "LAK": 0.09}, "as_percent_of_the_clean": {"r²SCAN": 6.3, "PBEsol": 7.0, "LAK": 4.4}, "agreement": "Every method has the resistance rise.", "fOhm_m2_on_every_other_k_point": {"r²SCAN": 0.16, "PBEsol": 0.15, "LAK": 0.17}}, "the_boundary": {"about": "In r²SCAN, against the perfect crystal with as many atoms. An atom is disturbed if its dozen or so nearest neighbours lie, as a root mean square, over 0.27 Å from their places on either side. Those counts, the distances and the holes are of the host's atoms alone. A guest's neighbours reach to 1.25 times its shortest bond to another element, allowing for the atoms' sizes.", "guests": [{"height_over_the_boundary's_plane_A": 0.1, "neighbours_A": [["W", 2.06], ["W", 2.07], ["W", 2.08], ["W", 2.27], ["W", 2.43]], "Voronoi_volume_A3": 11.1, "Bader_charge_e": -1.25}, {"height_over_the_boundary's_plane_A": 0.8, "neighbours_A": [["W", 2.08], ["W", 2.17], ["W", 2.2], ["W", 2.24], ["W", 2.27]], "Voronoi_volume_A3": 11.1, "Bader_charge_e": -1.25}, {"height_over_the_boundary's_plane_A": 1.1, "neighbours_A": [["W", 2.04], ["W", 2.04], ["W", 2.08], ["W", 2.17]], "Voronoi_volume_A3": 11.9, "Bader_charge_e": -1.22}, {"height_over_the_boundary's_plane_A": 0.1, "neighbours_A": [["W", 2.02], ["W", 2.04], ["W", 2.15], ["W", 2.2]], "Voronoi_volume_A3": 12.7, "Bader_charge_e": -1.22}], "the_guest_in_the_bulk": {"sort": "an added atom", "neighbours_A": [["W", 1.95], ["W", 1.95], ["W", 1.96], ["W", 1.96]], "Voronoi_volume_A3": 10.2, "Bader_charge_e": -1.31}, "host's_atoms_gained_by_each_repeat": -1, "with_the_guests": {"repeat's_area_A2": 150.6, "excess_volume_A3_per_A2": 0.4, "disturbed_atoms_per_nm2": 31.2, "thickness_of_their_layer_A": 5.4, "change_in_pairs_within_3.83_A_per_nm2": {"W–W": -12.6}, "shortest_distances_A": {"W–W": {"here": 2.5, "in_the_bulk": 2.74}}, "roomiest_hole's_distance_to_its_atoms_A": {"here": 2.47, "in_the_bulk": 1.77}}, "clean": {"repeat's_area_A2": 150.6, "excess_volume_A3_per_A2": 0.27, "disturbed_atoms_per_nm2": 31.2, "thickness_of_their_layer_A": 5.3, "change_in_pairs_within_3.83_A_per_nm2": {"W–W": -8.0}, "shortest_distances_A": {"W–W": {"here": 2.43, "in_the_bulk": 2.74}}, "roomiest_hole's_distance_to_its_atoms_A": {"here": 2.26, "in_the_bulk": 1.77}}}, "structure": {"repeat_in_the_plane_A": [[9.507, 0.0, 0.0], [-3.169, 15.8449, 0.0]], "lower_crystal": {"fills_the_heights_below_A": 0.0, "vectors_A": [[-3.169, 0.0, 0.0], [0.0, -15.8449, 0.0], [1.5845, -2.2183, 0.3169]], "atoms_A": [["W", 5.546, 9.032, -0.158]]}, "atoms_between_A": [["W", 0.803, 6.825, 0.133], ["W", 7.141, 6.822, 0.143], ["W", 3.971, 6.824, 0.144], ["W", 5.568, 4.611, 0.427], ["W", 2.398, 4.607, 0.428], ["W", -0.769, 4.613, 0.428], ["W", 0.807, 2.377, 0.731], ["W", 7.149, 2.378, 0.732], ["W", 3.975, 2.376, 0.736], ["W", 2.368, 0.157, 1.104], ["W", 8.711, 0.158, 1.109], ["W", 5.542, 0.158, 1.11], ["W", 0.76, 13.791, 1.46], ["W", -2.411, 13.784, 1.465], ["W", 3.928, 13.786, 1.468], ["W", 2.345, 11.555, 1.781], ["W", -0.826, 11.561, 1.789], ["W", 5.514, 11.558, 1.792], ["W", 0.789, 9.338, 2.099], ["W", 3.967, 9.336, 2.109], ["W", 7.122, 9.335, 2.113], ["W", -0.766, 7.149, 2.387], ["W", 2.411, 7.138, 2.388], ["W", 5.576, 7.139, 2.404], ["W", 7.177, 4.945, 2.634], ["W", 0.838, 4.942, 2.634], ["W", 4.004, 4.94, 2.635], ["W", 5.579, 2.697, 2.9], ["W", 8.746, 2.69, 2.913], ["W", 2.389, 2.682, 2.919], ["W", 3.916, 0.47, 3.321], ["W", 7.099, 0.468, 3.336], ["W", 0.743, 0.461, 3.338], ["W", -0.86, 14.134, 3.673], ["W", 2.309, 14.125, 3.676], ["W", 5.468, 14.139, 3.686], ["W", 7.059, 11.882, 3.977], ["W", 0.743, 11.91, 3.978], ["W", 3.886, 11.881, 3.989], ["W", 2.411, 9.644, 4.315], ["W", -0.807, 9.667, 4.322], ["W", 5.545, 9.637, 4.394], ["W", 0.867, 7.433, 4.666], ["W", 7.186, 7.453, 4.689], ["W", 4.03, 7.428, 4.709], ["W", -0.689, 5.234, 4.827], ["W", 2.475, 5.206, 4.847], ["W", 5.651, 5.226, 4.855], ["W", 4.053, 3.004, 4.99], ["W", 7.221, 3.01, 5.004], ["W", 0.856, 2.998, 5.034], ["W", 5.415, 0.809, 5.555], ["W", 2.181, 0.755, 5.648], ["W", 8.555, 0.777, 5.747], ["W", -2.613, 14.444, 5.951], ["W", 0.619, 14.54, 5.952], ["W", 3.759, 14.503, 5.967], ["W", -0.924, 12.329, 6.09], ["W", 5.359, 12.187, 6.092], ["W", 2.23, 12.26, 6.181], ["W", 0.852, 10.014, 6.388], ["W", 7.099, 9.974, 6.66], ["W", 3.984, 9.992, 6.704], ["W", -0.603, 7.583, 6.894], ["W", 2.533, 7.552, 6.966], ["W", 5.704, 7.576, 7.019], ["W", 2.637, 3.02, 7.071], ["W", 7.353, 5.412, 7.079], ["W", 4.178, 5.288, 7.091], ["W", 5.848, 3.034, 7.098], ["W", 1.015, 5.439, 7.126], ["W", -0.529, 3.26, 7.169], ["O", 2.175, 9.359, 7.791], ["O", -0.539, 9.433, 7.826], ["W", 3.818, 12.912, 8.31], ["W", 6.517, 12.261, 8.339], ["W", -1.448, 14.427, 8.364], ["W", 1.156, 13.562, 8.375], ["W", -0.439, 11.407, 8.393], ["W", 5.342, 15.135, 8.433], ["W", 5.864, 0.061, 8.44], ["O", 6.609, 8.879, 8.55], ["W", 3.21, 0.792, 8.615], ["W", 0.533, 1.453, 8.841], ["O", 4.188, 9.673, 8.844], ["W", 7.323, 2.187, 9.098], ["W", 4.542, 3.05, 9.266], ["W", 1.914, 3.83, 9.334], ["W", 6.101, 5.279, 9.423], ["W", -0.723, 4.521, 9.444], ["W", 3.491, 6.093, 9.502], ["W", 0.844, 6.743, 9.585], ["W", 7.76, 7.388, 9.623], ["W", 5.154, 8.184, 9.86], ["W", 2.532, 8.946, 9.875], ["W", -0.024, 9.61, 10.195], ["W", 6.902, 10.38, 10.225], ["W", 4.256, 11.163, 10.242], ["W", 1.629, 11.872, 10.4], ["W", -1.048, 12.662, 10.582], ["W", 5.823, 13.404, 10.615], ["W", 3.175, 14.112, 10.664], ["W", 0.538, 14.871, 10.732], ["W", -2.115, 15.6, 10.851], ["W", 7.89, 0.444, 10.976], ["W", 5.228, 1.193, 11.104], ["W", 2.567, 1.943, 11.225], ["W", -0.084, 2.673, 11.346], ["W", 6.749, 3.419, 11.472], ["W", 4.098, 4.199, 11.585], ["W", 1.459, 4.934, 11.677], ["W", 8.316, 5.65, 11.767], ["W", 5.689, 6.39, 11.868], ["W", 3.048, 7.142, 11.956], ["W", 0.421, 7.842, 12.067], ["W", 7.3, 8.588, 12.179], ["W", 4.674, 9.341, 12.272], ["W", 2.068, 10.082, 12.374], ["W", -0.573, 10.817, 12.518], ["W", 6.292, 11.565, 12.598], ["W", 3.671, 12.316, 12.703], ["W", 1.036, 13.054, 12.801], ["W", -1.612, 13.807, 12.918], ["W", 5.248, 14.533, 13.008], ["W", 2.601, 15.268, 13.1], ["W", 3.123, 0.161, 13.211], ["W", 0.466, 0.895, 13.321], ["W", 7.326, 1.637, 13.436], ["W", 4.67, 2.376, 13.548], ["W", 2.021, 3.111, 13.66], ["W", -0.628, 3.855, 13.771], ["W", 6.235, 4.597, 13.877], ["W", 3.593, 5.338, 13.988], ["W", 0.953, 6.073, 14.093], ["W", 7.823, 6.814, 14.192], ["W", 5.186, 7.559, 14.29], ["W", 2.553, 8.294, 14.39], ["W", -0.079, 9.031, 14.507], ["W", 6.794, 9.774, 14.601], ["W", 4.161, 10.514, 14.711], ["W", 1.53, 11.255, 14.81], ["W", -1.11, 12.0, 14.918], ["W", 5.758, 12.737, 15.024], ["W", 3.121, 13.474, 15.123], ["W", 0.484, 14.216, 15.227], ["W", -2.162, 14.956, 15.338], ["W", 4.698, 15.691, 15.443], ["W", 5.223, 0.583, 15.548], ["W", 2.572, 1.323, 15.656]], "upper_crystal": {"fills_the_heights_above_A": 15.713, "vectors_A": [[-9.507, 0.0, 0.0], [3.169, -15.8449, 0.0], [-2.6408, 0.7394, 0.1056]], "atoms_A": [["W", 9.434, 2.063, 15.766]]}}, "notes_on_the_results": {"doubts": ["The host has changed its form, which the added resistance includes. With the guests taken out again, r²SCAN relaxes it to 0.74 eV a repeat above the clean form, where it has 1.65 fΩ m² against the clean form's 1.63.", "Fewer than two of the independent searches ended on a form that r²SCAN puts within 0.03 J/m² of this one, so a lower one may well exist."]}, "run_times": ["search for the boundary's low forms, on the learned potentials PET-MAD-XS and PET-MAD, 3 runs: 4,716 to 5,262 s each on 32 vCPUs (AMD EPYC).", "anneals by molecular dynamics, and relaxations with a learned potential, and not DFT (300 atoms): 894 s on one shared H100.", "r²SCAN relaxation of a form of the boundary, in our DFT code, 12 runs (298 to 300 atoms): 22 to 53 s each on one H100.", "r²SCAN single points of the grains' perfect crystals, in our DFT code (1 atoms): 8 s on 16 vCPUs (AMD EPYC).", "r²SCAN relaxation of the clean boundary, in our DFT code (292 atoms): 333 s on 32 vCPUs (Intel Xeon).", "relaxations of the guest in the perfect crystal's holes, on the learned potential PET-MAD (145 atoms): 71 s on 32 vCPUs (AMD EPYC).", "r²SCAN relaxation of the guest in the perfect crystal, in our DFT code, 4 runs (144 to 145 atoms): 389 to 1,197 s each on 16 vCPUs (AMD EPYC, AMD EPYC 9755, Intel Xeon 6975P-C).", "r²SCAN single point of the perfect supercell, in our DFT code (144 atoms): 247 s on 16 vCPUs (Intel Xeon).", "r²SCAN single point of the guest in the perfect crystal, in our DFT code (145 atoms): 95 s on one H100.", "r²SCAN single point of the perfect supercell, in our DFT code (144 atoms): 69 s on one H100.", "PBEsol relaxation of the bulk, in our DFT code (1 atoms): 9 s on one H200.", "PBEsol single point of the guest in the perfect crystal, in our DFT code (145 atoms): 57 s on one H100.", "PBEsol single point of the perfect supercell, in our DFT code (144 atoms): 40 s on one H100.", "RPBE relaxation of the bulk, in our DFT code (1 atoms): 7 s on one H200.", "RPBE single point of the guest in the perfect crystal, in our DFT code (145 atoms): 58 s on one H100.", "RPBE single point of the perfect supercell, in our DFT code (144 atoms): 38 s on one H100.", "r²SCAN single point of the bicrystal with its guests, in our DFT code (298 atoms): 171 s on one H100.", "r²SCAN single points of the grains' perfect crystals, in our DFT code (1 atoms): 14 s on one H100.", "PBEsol single point of the bicrystal with its guests, in our DFT code (298 atoms): 94 s on one H100.", "PBEsol single points of the grains' perfect crystals, in our DFT code (1 atoms): 24 s on one H100.", "RPBE single point of the bicrystal with its guests, in our DFT code (298 atoms): 101 s on one H100.", "RPBE single points of the grains' perfect crystals, in our DFT code (1 atoms): 13 s on one H100.", "r²SCAN single point of the bicrystal, in our DFT code (292 atoms): 171 s on one H100.", "PBEsol single point of the bicrystal, in our DFT code (292 atoms): 103 s on one H100.", "RPBE single point of the bicrystal, in our DFT code (292 atoms): 94 s on one H100.", "r²SCAN transmission in our DFT code, 3 runs (428 to 432 atoms): 804 to 900 s each on one H100.", "PBEsol transmission in our DFT code, 2 runs (429 to 432 atoms): 771 to 776 s each on one H100.", "LAK transmission in our DFT code, 2 runs (429 to 432 atoms): 926 to 931 s each on one H100.", "transmission in our DFT code, with no result as it ran out of memory, 4 runs: 33 to 51 s each on one H100.", "PBEsol+SOC transmission in our DFT code, in which at least one calculation stopped for want of memory, 4 runs: 847 to 2,347 s each on 32 vCPUs (AMD EPYC, Intel Xeon).", "r²SCAN relaxation of the boundary with its guests taken out again, in our DFT code (290 atoms): 35 s on one H100."]}